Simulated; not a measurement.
{"formula": "YIrAsO", "space_group": "P4/nmm", "property": "relaxed structure and formation energy", "method": {"name": "r²SCAN", "program": "our DFT code", "known_error": "On compounds other than oxides and halides in our tests, it missed measured formation enthalpies by 0.06 eV per atom and volumes by 1.6% on average. Its competing phases and elements may have used any of our builds. Put on one zero, their energies agreed within 0.13 meV per atom in nine of ten, but about one magnetic run in fifty ended in another state."}, "notes": ["A learned potential took the relaxation's first steps, and DFT finished it. No distortion of lower symmetry was looked for, except any that an order of spins or orbitals brings, so the crystal may be unstable against one.", "The values with spin–orbit coupling rest on a further run, with no atom moved. All the others leave it out. In our tests on six compounds, our DFT code and VASP differed by 0.01 eV per atom on average in the coupling's effect on the formation energy.", "The hull is built from a list of measured and predicted phases of these elements, in the same method. Most of those were relaxed by a learned potential and then loosely by DFT, which in a few left the potential's cell as it was.", "In our tests the cohesive energies of 22 transition metals missed by 0.4 eV per atom on average, and a compound carries its elements' errors in proportion.", "The states at the Fermi level are averaged over about 0.1 eV.", "Our list of phases has no other structure of this formula, so none was compared."], "values": {"formation_energy_eV_per_atom": -2.008, "energy_above_hull_meV_per_atom": 46, "cohesive_energy_eV_per_atom": 6.25, "band_gap_eV": 0.0, "states_at_fermi_level_per_eV_per_atom": 0.25, "unenhanced_sommerfeld_coefficient_mJ_per_K2_per_mol_of_atoms": 0.58, "density_g_per_cm3": 9.45, "volume_Å3_per_atom": 16.34, "magnetic_order": "none", "formation_energy_with_spin_orbit_eV_per_atom": -1.995, "band_gap_with_spin_orbit_eV": 0.0, "states_at_fermi_level_with_spin_orbit_per_eV_per_atom": 0.26, "dimensions_of_bonding": 3, "is_polar": false, "nearest_neighbours_Å": {"Y–O": 2.26, "Ir–As": 2.45}, "neighbours": {"Y": "4 O at 2.26 Å and 4 As at 3.26 Å [1 more As at 3.71 Å]", "Ir": "4 As at 2.45 Å and 4 Ir at 2.83 Å [IrAs₄ tetrahedron]", "As": "4 Ir at 2.45 Å and 4 Y at 3.26 Å", "O": "4 Y at 2.26 Å"}, "shortest_distances_of_other_pairs_Å": {"Y–Y": 3.53, "Y–Ir": 3.62}, "lowest_mixture_of_other_formulas": [{"formula": "Y2O3", "space_group": "Ia-3", "share_of_atoms": 0.417, "formation_energy_eV_per_atom": -3.871, "structure_is_from": "the Materials Project"}, {"formula": "IrAs2", "space_group": "P2_1/c", "share_of_atoms": 0.25, "formation_energy_eV_per_atom": -0.555, "structure_is_from": "the Materials Project"}, {"formula": "YAs", "space_group": "Fm-3m", "share_of_atoms": 0.167, "formation_energy_eV_per_atom": -1.816, "structure_is_from": "the Materials Project"}, {"formula": "Ir", "share_of_atoms": 0.167}], "energy_above_that_mixture_meV_per_atom": 46}, "structure": {"origin_choice": 2, "cell": {"a": 4.008, "c": 8.14}, "sites": [["Y", "2c", 0.25, 0.25, 0.3706], ["Ir", "2a", 0.75, 0.25, 0], ["As", "2c", 0.25, 0.25, 0.8263], ["O", "2b", 0.75, 0.25, 0.5]], "relaxed_in": "r²SCAN", "before_relaxation": {"source": "a calculated one from the Open Quantum Materials Database", "space_group": "P4/nmm", "origin_choice": 2, "cell": {"a": 4.038, "c": 8.103}, "sites": [["Y", "2c", 0.25, 0.25, 0.3687], ["Ir", "2a", 0.75, 0.25, 0], ["As", "2c", 0.25, 0.25, 0.8236], ["O", "2b", 0.75, 0.25, 0.5]]}}, "notes_on_the_results": {"notes": ["Through its 4 As and 4 O, Y shares faces with 4 Y, edges with 4 Y and 4 Ir, and corners with 4 Y and 8 Ir. Through its 4 As, Ir shares edges with 4 Y and 4 Ir, and corners with 8 Y and 4 Ir (Ir–As–Ir 110°).", "The formation energy is relative to hcp Y (ferromagnetic in r²SCAN, unlike the real metal; the moments lower that metal by about 40 meV per Y atom), fcc Ir, black As (not its usual form) and O₂ molecules.", "No lower state came from starting with parallel spins."]}, "run_times": {"relaxation_and_ground_state": ["The learned potential PET-MAD, first guess at the structure, which DFT may not use (8 atoms): 15 s on 4 vCPUs (AMD EPYC).", "Our DFT code, r²SCAN single point, 5 runs (8 atoms): from 6 s (216 k-points, light settings) to 13 s (648 k-points) on 4 vCPUs (AMD EPYC), summing to 53 s.", "Our DFT code, r²SCAN relaxation (8 atoms, 294 k-points, 6 steps): 22 s on 4 vCPUs (AMD EPYC).", "Our DFT code, r²SCAN single point with band energies (8 atoms, 384 k-points, bands at 160 k-points): 17 s on 4 vCPUs (AMD EPYC).", "Our DFT code, r²SCAN single point with density of states (8 atoms, 144 k-points, 1,152-point k-mesh for the density of states): 17 s on 4 vCPUs (AMD EPYC).", "Our DFT code, r²SCAN+SOC single point with density of states (8 atoms, 144 k-points, 1,152-point k-mesh for the density of states): 14 s on 16 vCPUs (AMD EPYC).", "Together these used 12 vCPU-minutes."]}}